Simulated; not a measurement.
{"molecule": "Rh(MeCp)(C4H6)", "what": "How (butadiene)(methylcyclopentadienyl)rhodium ionises, takes up an electron and breaks into ions, in the gas", "formula": "C10H13Rh", "ligands": {"MeCp": "methylcyclopentadienyl", "C4H6": "butadiene"}, "about": "Each species is calculated as one molecule in vacuum, in its lowest form found. Molecules are chosen to fill series, and some have never been made.", "series": ["The ions of M(MeCp)(C4H6), in the gas", "The ions of Rh(C4H6)X, in the gas", "The ions of Rh(MeCp)L (L neutral), in the gas", "Ions by the loss of MeCp from M(MeCp)(C4H6), in the gas", "Ions by the loss of X from Rh(C4H6)X, in the gas", "Ions by the loss of MeCp from Rh(MeCp)L (L neutral), in the gas", "Ions by the loss of C4H6 from M(MeCp)(C4H6), in the gas", "Ions by the loss of C4H6 from Rh(C4H6)X, in the gas", "Ions by the loss of L from Rh(MeCp)L (L neutral), in the gas"], "method": {"program": "PySCF 2.15.1, with density fitting. Our own code converges most of its orbitals, by direct minimisation, moves the atoms, and does some of its sums in a faster order.", "structures": "Relaxed in ωB97X-D3(BJ) and def2-TZVP (def2-SVP on C and H past 12 atoms), with core potentials beyond Kr, and with diffuse s and p functions for an anion. Differences of its forces gave the harmonic vibrations. Hirshfeld's charges and spins rest on spherical, spin-restricted Hartree–Fock atoms in their ground configurations, with fractional fillings.", "search": "A neutral's shapes, conformers and spins were searched with the learned potential OrbMol-v2, and then with DFT. Each ion was relaxed in its likely spins, first in def2-SVP, from the neutral's structure, from forms that the potential proposed and, with up to 8 atoms, from stretched and bent ones. It's the lowest form that any start reached, even if its bonds changed. Other isomers weren't searched for, and may lie lower. For Rh(MeCp)(C4H6)⁻, a low form with other bonds that the search had passed over was then tried in ωB97M-V. Whatever its spin, such a further form is given only if, with the shared terms, it's over 0.05 eV below the first in ωB97M-V, and below it in another functional too.", "energies": "Differences of single points on those structures, with all electrons and scalar relativity (X2C), in x2c-TZVPPall with diffuse s, p and d functions (on H, x2c-TZVPall with a diffuse s). Each electronic state is the lowest found in ωB97X-D3(BJ), and the other methods start from it. Open shells are unrestricted, and so is a singlet where that was found to lower it. The main method is ωB97M-V, whose VV10 term is added after convergence, and B2GP-PLYP is a double hybrid. Each species has the spin that is lowest in ωB97M-V, unless all three other functionals put another lower. PBE0, and r²SCAN more so, tend to spread a hole or an extra electron too widely, which makes such ions too stable. An anion counts only if it holds its electron, in ωB97M-V and at its own structure, since the energy of one that doesn't depends on the basis.", "shared_terms": "Every method's value includes the same spin–orbit shift, from two-component X2C with Boettger's screening, in a split-valence basis, with 30% exact and 70% non-collinear Slater exchange, whose spin part is scaled where a transition metal's spin would otherwise change. In tests that scaling itself lowered a state by up to 0.14 eV (2% of an ionisation energy), and which states had it isn't recorded. The shift can also miss much of a degenerate level's lowering, which matters most in small radicals of heavy metals. Adiabatic values and thresholds are for 0 K, with the same unscaled zero-point energies. Vertical ones have none. An affinity is positive where the anion lies below the neutral.", "neutrals_whose_search_was_refined_in_PBE0-D3(BJ)_in_dft": ["Rh(MeCp)(C4H6)", "Rh(C4H6)", "MeCp", "Rh(MeCp)", "1,3-C4H6"]}, "checks_against_measurements": ["On 24 measured vertical ionisation energies of transition metals' compounds (d⁰ and d¹⁰ halides and oxides, metallocenes and two carbonyls), ωB97M-V is off by a mean of 0.22 eV (2.3%), which passes the limit of 5% that was set beforehand, as do its trends. It had no case like this one, so this counts as unchecked.", "On 23 measured adiabatic ionisation energies of transition metals' compounds (small oxides, carbonyls, Cp compounds and three monofluorides), ωB97M-V is off by a mean of 0.22 eV (2.9%), which passes the limit of 5% that was set beforehand, as do its trends. It had no case like this one, so this counts as unchecked.", "On 36 measured adiabatic electron affinities of transition metals' compounds (mostly oxides and carbonyls, with only two halides), ωB97M-V is off by a mean of 0.20 eV (9.8%), which passes the limit of 12% that was set beforehand, as do its trends. It had no case like this one, so this counts as unchecked.", "On 14 measured vertical detachment energies (two thirds of them of metal halides' closed-shell anions), ωB97M-V is off by a mean of 0.13 eV (2.7%), but that is too few to judge. It gave no value for 1 more. Its mean signed error is -2.0%, and its largest is 0.22 eV. Its differences between related molecules are 17% off, and 5 of the 5 that are clearly not zero have the right sign. The other methods' mean errors are PBE0-D3(BJ) 11.1% on 14, r²SCAN-D4 15.0% on 14, B2GP-PLYP-D3(BJ) 5.4% on 14, CCSD(T) 1.2% on 14.", "On 16 measured thresholds of dissociative ionisation (of halomethanes, three hydrides and three carbonyls), ωB97M-V is off by a mean of 0.25 eV (2.1%), which passes the limit of 3% that was set beforehand, as do its trends. It had no case like this one, so this counts as unchecked.", "Vertical affinities and the other thresholds have no check of their own."], "check_of_the_search": "120 of these molecules, of up to 25 atoms, were drawn at random and calculated again from other starts, with twice the search. Of 63 main-group ones, 59 kept their ionisation energies and adiabatic affinity within 0.05 eV (about 0.5% of an ionisation energy), and in 1 a value changed by over 0.2 eV or only one search found the ion. Of 57 with a transition metal, 54 kept their ionisation energies and adiabatic affinity within 0.05 eV (about 0.5% of an ionisation energy), and in none a value changed by over 0.2 eV or only one search found the ion.", "check_in_a_second_code": "Psi4 1.11 repeated ωB97M-V's single points for 56 small molecules drawn at random, from its own first guess and with no search for the electronic state. Of 99 adiabatic ionisation energies and affinities, 88 agree within 0.02 eV (about 0.2% of an ionisation energy, or 1% of an affinity), and 9 differ by over 0.1 eV. In 8 of those Psi4's total energies are the higher, as they would be if it stopped in a higher state. The median difference is 0.3 meV. ", "doubts": ["Some of these results are doubtful; see the notes after them."], "ionisation": {"vertical_ionisation_energy": {"eV": {"ωB97M-V": 7.19, "PBE0-D3(BJ)": 7.08, "r²SCAN-D4": 7.02, "B2GP-PLYP-D3(BJ)": 7.17}, "agreement": "They agree on its sign, and span 0.17 eV (2% of ωB97M-V's).", "of_which_eV": {"spin–orbit": -0.01}}, "adiabatic_ionisation_energy": {"eV": {"ωB97M-V": 6.66, "PBE0-D3(BJ)": 6.6, "r²SCAN-D4": 6.56, "B2GP-PLYP-D3(BJ)": 6.72}, "agreement": "They agree on its sign, and span 0.16 eV (2% of ωB97M-V's).", "of_which_eV": {"zero-point": 0.0, "spin–orbit": 0.0}}, "the_ion's_relaxation_from_the_neutral's_structure_in_ωB97M-V_eV": -0.53, "the_orbital_that_is_emptied_in_ωB97M-V": {"percent_on": {"C 2p": 60, "Rh 4d": 34}, "rms_radius_Å": 2.0, "without_that_electron_it_is_a": "doublet"}}, "attachment": {"adiabatic_electron_affinity": {"the_ion_is": "rearranged", "eV": {"ωB97M-V": -0.25, "PBE0-D3(BJ)": -0.32}, "of_which_eV": {"zero-point": 0.17, "spin–orbit": 0.01}}, "anion's_vertical_detachment_energy": {"the_ion_is": "rearranged", "eV": {"ωB97M-V": 1.49, "PBE0-D3(BJ)": 1.48, "r²SCAN-D4": 1.5, "B2GP-PLYP-D3(BJ)": 1.44}, "agreement": "They agree on its sign, and span 0.06 eV (4% of ωB97M-V's).", "of_which_eV": {"spin–orbit": -0.02}}, "the_extra_electron's_orbital_in_the_relaxed_anion_in_ωB97M-V": {"percent_on": {"Rh 4d": 55, "C 2p": 34, "Rh 5s": 6}, "rms_radius_Å": 1.8, "without_that_electron_it_is_a": "singlet"}, "notes": ["At the neutral's structure, Rh(MeCp)(C4H6)⁻ isn't bound in these calculations, so no vertical affinity is given.", "Rh(MeCp)(C4H6)⁻ has 1 stretched or broken Rh–C bond (3.75 Å).", "A spectrum is unlikely to show the adiabatic value, since that form is so unlike the neutral, and a barrier may lie between them.", "In ωB97M-V a doublet form of Rh(MeCp)(C4H6)⁻ with the neutral's bonds lies 0.01 eV higher at 0 K, and gives an affinity of -0.26 eV.", "In ωB97M-V the anion lies above the neutral and a free electron, so it's at best metastable."]}, "breaking": {"a_threshold_is": "The least energy that an electron has to bring, for two parts at rest in their lowest forms. An ion can appear later than that, since no barrier or rate of breaking is calculated, and attachment happens only at the molecule's resonances, which aren't calculated either. A negative threshold means that the step gives out energy. To break a bond into neutrals or an ion pair, an electron usually has to excite the molecule first, which can take several eV more than the energy given. Only the breaks that are listed were calculated, and another, such as one within a ligand or the loss of H2 or HX, may need less.", "breaks": [{"parts": [{"species": "Rh(C4H6)", "name": "(butadiene)rhodium", "spins": {"Rh(C4H6)": "doublet", "Rh(C4H6)⁺": "singlet", "Rh(C4H6)⁻": "singlet"}, "in_ωB97M-V_eV": {"adiabatic ionisation energy": 6.22, "adiabatic electron affinity": 0.39}}, {"species": "MeCp", "name": "methylcyclopentadienyl radical", "spins": {"MeCp": "doublet", "MeCp⁺": "triplet", "MeCp⁻": "singlet"}, "in_ωB97M-V_eV": {"adiabatic ionisation energy": 8.0, "adiabatic electron affinity": 1.6}}], "thresholds": [{"bond dissociation energy at 0 K": "Rh(MeCp)(C4H6) → Rh(C4H6) + MeCp", "eV": {"ωB97M-V": 4.23, "PBE0-D3(BJ)": 4.28, "r²SCAN-D4": 4.36, "B2GP-PLYP-D3(BJ)": 4.81}, "agreement": "They agree on its sign, and span 0.58 eV (14% of ωB97M-V's).", "of_which_eV": {"zero-point": -0.2, "spin–orbit": 0.0}}, {"dissociative ionisation": "e⁻ + Rh(MeCp)(C4H6) → Rh(C4H6)⁺ + MeCp + 2 e⁻", "eV": {"ωB97M-V": 10.45, "PBE0-D3(BJ)": 10.48, "r²SCAN-D4": 10.52, "B2GP-PLYP-D3(BJ)": 10.83}, "agreement": "They agree on its sign, and span 0.38 eV (4% of ωB97M-V's).", "of_which_eV": {"zero-point": -0.14, "spin–orbit": 0.0}, "dissociation_energy_of_Rh(MeCp)(C4H6)⁺_into_these_in_ωB97M-V_eV": 3.79}, {"dissociative ionisation": "e⁻ + Rh(MeCp)(C4H6) → Rh(C4H6) + MeCp⁺ + 2 e⁻", "eV": {"ωB97M-V": 12.23, "PBE0-D3(BJ)": 12.19, "r²SCAN-D4": 12.2, "B2GP-PLYP-D3(BJ)": 12.69}, "agreement": "They agree on its sign, and span 0.50 eV (4% of ωB97M-V's).", "of_which_eV": {"zero-point": -0.17, "spin–orbit": 0.0}, "dissociation_energy_of_Rh(MeCp)(C4H6)⁺_into_these_in_ωB97M-V_eV": 5.56}, {"dissociative attachment": "e⁻ + Rh(MeCp)(C4H6) → Rh(C4H6)⁻ + MeCp", "eV": {"ωB97M-V": 3.84, "PBE0-D3(BJ)": 3.88, "r²SCAN-D4": 3.83, "B2GP-PLYP-D3(BJ)": 4.0}, "agreement": "They agree on its sign, and span 0.17 eV (4% of ωB97M-V's).", "of_which_eV": {"zero-point": -0.29, "spin–orbit": -0.01}, "dissociation_energy_of_Rh(MeCp)(C4H6)⁻_into_these_in_ωB97M-V_eV": 3.59}, {"dissociative attachment": "e⁻ + Rh(MeCp)(C4H6) → Rh(C4H6) + MeCp⁻", "eV": {"ωB97M-V": 2.63, "PBE0-D3(BJ)": 2.74, "r²SCAN-D4": 2.85, "B2GP-PLYP-D3(BJ)": 3.16}, "agreement": "They agree on its sign, and span 0.53 eV (20% of ωB97M-V's).", "of_which_eV": {"zero-point": -0.22, "spin–orbit": 0.0}, "dissociation_energy_of_Rh(MeCp)(C4H6)⁻_into_these_in_ωB97M-V_eV": 2.38}, {"ion pair": "e⁻ + Rh(MeCp)(C4H6) → Rh(C4H6)⁺ + MeCp⁻ + e⁻", "eV": {"ωB97M-V": 8.85, "PBE0-D3(BJ)": 8.93, "r²SCAN-D4": 9.02, "B2GP-PLYP-D3(BJ)": 9.18}, "agreement": "They agree on its sign, and span 0.33 eV (4% of ωB97M-V's).", "of_which_eV": {"zero-point": -0.16, "spin–orbit": 0.0}}]}, {"parts": [{"species": "Rh(MeCp)", "name": "(methylcyclopentadienyl)rhodium", "spins": {"Rh(MeCp)": "triplet", "Rh(MeCp)⁺": "doublet", "Rh(MeCp)⁻": "quartet"}, "in_ωB97M-V_eV": {"adiabatic ionisation energy": 6.3, "adiabatic electron affinity": 0.5}}, {"species": "1,3-C4H6", "name": "1,3-butadiene", "spins": {"1,3-C4H6": "singlet", "1,3-C4H6⁺": "doublet"}, "in_ωB97M-V_eV": {"adiabatic ionisation energy": 8.76}, "notes": ["No form of 1,3-C4H6⁻ was found that holds its electron and lies less than 1 eV above 1,3-C4H6, in ωB97X-D3(BJ) and without zero-point energy."]}], "thresholds": [{"bond dissociation energy at 0 K": "Rh(MeCp)(C4H6) → Rh(MeCp) + 1,3-C4H6", "eV": {"ωB97M-V": 3.13, "PBE0-D3(BJ)": 3.35, "r²SCAN-D4": 3.58, "B2GP-PLYP-D3(BJ)": 3.84}, "agreement": "They agree on its sign, and span 0.71 eV (23% of ωB97M-V's).", "of_which_eV": {"zero-point": -0.14, "spin–orbit": -0.01}}, {"dissociative ionisation": "e⁻ + Rh(MeCp)(C4H6) → Rh(MeCp)⁺ + 1,3-C4H6 + 2 e⁻", "eV": {"ωB97M-V": 9.44, "PBE0-D3(BJ)": 9.61, "r²SCAN-D4": 9.76, "B2GP-PLYP-D3(BJ)": 10.0}, "agreement": "They agree on its sign, and span 0.56 eV (6% of ωB97M-V's).", "of_which_eV": {"zero-point": -0.13, "spin–orbit": -0.01}, "dissociation_energy_of_Rh(MeCp)(C4H6)⁺_into_these_in_ωB97M-V_eV": 2.77}, {"dissociative ionisation": "e⁻ + Rh(MeCp)(C4H6) → Rh(MeCp) + 1,3-C4H6⁺ + 2 e⁻", "eV": {"ωB97M-V": 11.89, "PBE0-D3(BJ)": 12.03, "r²SCAN-D4": 12.19, "B2GP-PLYP-D3(BJ)": 12.65}, "agreement": "They agree on its sign, and span 0.76 eV (6% of ωB97M-V's).", "of_which_eV": {"zero-point": -0.16, "spin–orbit": -0.01}, "dissociation_energy_of_Rh(MeCp)(C4H6)⁺_into_these_in_ωB97M-V_eV": 5.22}, {"dissociative attachment": "e⁻ + Rh(MeCp)(C4H6) → Rh(MeCp)⁻ + 1,3-C4H6", "eV": {"ωB97M-V": 2.63, "PBE0-D3(BJ)": 2.73, "r²SCAN-D4": 2.8, "B2GP-PLYP-D3(BJ)": 3.22}, "agreement": "They agree on its sign, and span 0.59 eV (22% of ωB97M-V's).", "of_which_eV": {"zero-point": -0.18, "spin–orbit": -0.01}, "dissociation_energy_of_Rh(MeCp)(C4H6)⁻_into_these_in_ωB97M-V_eV": 2.38}, {"ion pair": "e⁻ + Rh(MeCp)(C4H6) → Rh(MeCp)⁻ + 1,3-C4H6⁺ + e⁻", "eV": {"ωB97M-V": 11.38, "PBE0-D3(BJ)": 11.41, "r²SCAN-D4": 11.42, "B2GP-PLYP-D3(BJ)": 12.03}, "agreement": "They agree on its sign, and span 0.65 eV (6% of ωB97M-V's).", "of_which_eV": {"zero-point": -0.19, "spin–orbit": -0.01}}]}], "notes": ["In ωB97M-V the lowest dissociative ionisation here is e⁻ + Rh(MeCp)(C4H6) → Rh(MeCp)⁺ + 1,3-C4H6 + 2 e⁻, at 9.44 eV. It's the lowest in the other methods too.", "In ωB97M-V the lowest dissociative attachment here is e⁻ + Rh(MeCp)(C4H6) → Rh(C4H6) + MeCp⁻, at 2.63 eV. Another is lower in r²SCAN-D4."]}, "structures": [{"species": "Rh(MeCp)(C4H6)", "spin": "singlet", "in_ωB97X-D3(BJ)": {"parts": [{"part": "Rh", "count": 1, "Hirshfeld_charge_e": 0.34}, {"part": "MeCp", "count": 1, "distances_Å": {"Rh–C": [2.192, 2.197, 2.198, 2.262, 2.264]}, "Hirshfeld_charge_e": -0.12}, {"part": "C4H6", "count": 1, "distances_Å": {"Rh–C": [2.09, 2.092, 2.112, 2.118]}, "Hirshfeld_charge_e": -0.21}], "angles_degrees": {"C4H6–Rh–MeCp": [175]}, "zero_point_energy_eV": 5.508, "atoms_Å": "Rh 0.000 0.000 0.000; C -0.553 -0.885 2.006; C 0.215 -1.813 1.225; C -0.222 -3.189 0.813; C 1.511 -1.237 1.007; C 1.503 0.067 1.595; C 0.238 0.272 2.235; H -1.573 -1.049 2.353; H 0.297 -3.509 -0.102; H -1.305 -3.219 0.622; H 0.002 -3.920 1.607; H 2.345 -1.714 0.494; H 2.334 0.771 1.591; H -0.061 1.161 2.789; C -0.856 -0.728 -1.789; C -1.570 0.419 -1.314; C -0.795 1.601 -1.088; C 0.606 1.504 -1.362; H -0.150 -0.637 -2.620; H -1.380 -1.689 -1.753; H -2.610 0.373 -0.978; H -1.241 2.459 -0.577; H 0.960 1.053 -2.295; H 1.242 2.315 -0.991"}}, {"species": "Rh(MeCp)(C4H6)⁺", "spin": "doublet", "⟨S²⟩_in_ωB97M-V": 0.76, "starts_relaxed": {"by the learned potential": 28, "by DFT": 3}, "in_ωB97X-D3(BJ)": {"parts": [{"part": "Rh", "count": 1, "Hirshfeld_charge_e": 0.44, "Hirshfeld_spin": 0.48}, {"part": "MeCp", "count": 1, "distances_Å": {"Rh–C": [2.174, 2.179, 2.205, 2.215, 2.218]}, "Hirshfeld_charge_e": 0.3, "Hirshfeld_spin": 0.28}, {"part": "C4H6", "count": 1, "distances_Å": {"Rh–C": [2.155, 2.158, 2.179, 2.186]}, "Hirshfeld_charge_e": 0.26, "Hirshfeld_spin": 0.24}], "angles_degrees": {"C4H6–Rh–MeCp": [162]}, "zero_point_energy_eV": 5.511, "atoms_Å": "Rh 0.000 0.000 0.000; C -0.246 -0.910 1.959; C 0.188 -1.941 1.049; C -0.554 -3.199 0.720; C 1.469 -1.548 0.555; C 1.824 -0.293 1.156; C 0.789 0.068 2.072; H -1.183 -0.915 2.517; H -0.284 -3.573 -0.278; H -1.641 -3.045 0.766; H -0.296 -3.980 1.453; H 2.070 -2.104 -0.164; H 2.748 0.258 0.987; H 0.763 0.965 2.691; C 0.573 1.310 -1.653; C -0.035 0.151 -2.152; C -1.326 -0.290 -1.675; C -2.023 0.423 -0.690; H -0.010 2.188 -1.348; H 1.618 1.505 -1.902; H 0.545 -0.551 -2.757; H -1.645 -1.301 -1.945; H -1.977 1.516 -0.621; H -2.900 -0.038 -0.228"}}, {"species": "Rh(MeCp)(C4H6)⁻", "spin": "doublet", "⟨S²⟩_in_ωB97M-V": 0.76, "spins_relaxed": ["doublet", "quartet"], "starts_relaxed": {"by the learned potential": 24, "by DFT": 4}, "in_ωB97X-D3(BJ)": {"parts": [{"part": "Rh", "count": 1, "Hirshfeld_charge_e": 0.19, "Hirshfeld_spin": 0.81}, {"part": "MeCp", "count": 1, "distances_Å": {"Rh–C": [2.287, 2.293, 2.304, 2.306, 2.313]}, "Hirshfeld_charge_e": -0.59, "Hirshfeld_spin": 0.17}, {"part": "C4H6", "count": 1, "distances_Å": {"Rh–C": [2.067, 2.087, 2.974, 3.752]}, "Hirshfeld_charge_e": -0.6, "Hirshfeld_spin": 0.02}], "angles_degrees": {"C4H6–Rh–MeCp": [134]}, "zero_point_energy_eV": 5.343, "atoms_Å": "Rh 0.000 0.000 0.000; C -2.057 -1.039 0.087; C -2.217 0.289 0.592; C -3.097 1.362 0.014; C -1.420 0.405 1.769; C -0.755 -0.845 1.994; C -1.150 -1.734 0.950; H -2.561 -1.451 -0.788; H -2.589 2.339 0.039; H -3.332 1.143 -1.040; H -4.052 1.452 0.563; H -1.330 1.301 2.385; H -0.092 -1.083 2.825; H -0.829 -2.771 0.837; C 1.688 1.174 -0.207; C 0.860 1.294 -1.393; C -0.003 2.442 -1.699; C -0.134 3.606 -1.028; H 1.772 2.023 0.486; H 2.638 0.627 -0.314; H 1.173 0.733 -2.287; H -0.644 2.301 -2.583; H -0.867 4.358 -1.341; H 0.458 3.823 -0.133"}}], "notes_on_the_results": {"doubts": ["The double hybrid lies 0.61 eV outside the other functionals' range for e⁻ + Rh(MeCp)(C4H6) → Rh(MeCp)⁻ + 1,3-C4H6⁺ + e⁻. Either side may be wrong, as where one determinant describes a species badly.", "The methods disagree on the spin of Rh(C4H6)⁻: the triplet is lower in PBE0-D3(BJ) and r²SCAN-D4, by up to 0.14 eV. The relaxed Rh(C4H6)⁻ is taken as the singlet in every method.", "The methods disagree on the spin of MeCp⁺: the singlet is lower in ωB97M-V, by up to 0.04 eV. The relaxed MeCp⁺ is taken as the triplet in every method."]}, "run_times": ["ωB97X-D3(BJ) relaxations of a neutral species, with its vibrations, and its single points in four functionals and with spin–orbit coupling, and its ions at that structure, its Hartree–Fock orbitals and its dipole in small fields, in PySCF (24 atoms): 1,322 s on 16 vCPUs (AMD EPYC).", "search over the ions' shapes, conformers and spins, with the learned potential OrbMol-v2, 5 runs (10 to 24 atoms): 42 to 214 s each on 4 vCPUs (AMD EPYC).", "ωB97X-D3(BJ) relaxations of a cation, with its vibrations, and its single points in four functionals and with spin–orbit coupling, in PySCF (24 atoms): 2,070 s on 16 vCPUs (AMD EPYC).", "ωB97X-D3(BJ) relaxations of an anion, with its vibrations, and its single points in four functionals and with spin–orbit coupling, in PySCF (24 atoms): 2,633 s on 16 vCPUs (AMD EPYC).", "ωB97X-D3(BJ) relaxations of an anion, with its vibrations, and its single points in four functionals and with spin–orbit coupling, in PySCF, 3 runs (11 to 24 atoms): 881 to 1,588 s each on 8 vCPUs (AMD EPYC, Intel Xeon).", "ωB97X-D3(BJ) relaxations of a neutral species, with its vibrations, and its single points in four functionals and with spin–orbit coupling, and its ions at that structure, its Hartree–Fock orbitals and its dipole in small fields, in PySCF, 2 runs (11 to 14 atoms): 939 to 1,792 s each on 8 vCPUs (AMD EPYC).", "ωB97X-D3(BJ) relaxations of a cation, with its vibrations, and its single points in four functionals and with spin–orbit coupling, in PySCF, 2 runs (11 to 14 atoms): 407 to 524 s each on 8 vCPUs (Intel Xeon).", "ωB97X-D3(BJ) relaxations of a neutral species, with its vibrations, and its single points in four functionals and with spin–orbit coupling, and its ions at that structure, its Hartree–Fock orbitals and its dipole in small fields, in PySCF, 2 runs (10 to 13 atoms): 207 to 669 s each on 4 vCPUs (AMD EPYC).", "ωB97X-D3(BJ) relaxations of a cation, with its vibrations, and its single points in four functionals and with spin–orbit coupling, in PySCF, 2 runs (10 to 13 atoms): 285 to 481 s each on 4 vCPUs (AMD EPYC).", "ωB97X-D3(BJ) relaxations of an anion, with its vibrations, and its single points in four functionals and with spin–orbit coupling, in PySCF (13 atoms): 534 s on 4 vCPUs (AMD EPYC).", "ωB97X-D3(BJ) relaxations of an anion, in PySCF (10 atoms): 63 s on 4 vCPUs (AMD EPYC)."]}